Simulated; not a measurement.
{"formula": "Sr2BiMnS5", "space_group": "Cmc2_1", "property": "phonon spectrum", "method": {"name": "harmonic phonons by finite displacements in r²SCAN", "program": "Our DFT code for the forces and phonopy 4.13 for the interpolation, with our own scripts for the force constants and sums", "known_error": "In our tests of r²SCAN, 11 of 136 crystals with a measured structure had an imaginary mode, and in 7 crystals whose lowest mode was at 20i to 73i cm⁻¹, VASP's lay within 9 cm⁻¹ of it."}, "notes": ["Its magnetic state has less symmetry than its space group, as has any distortion that comes with it, which can split modes, and where it makes two kinds of one named point, the softer is listed.", "The zone's boundary is listed only where a wave doubles the cell.", "A negative frequency is an imaginary one.", "Wavevectors q are in the reciprocal axes of the conventional cell. After ≡ comes the shortest equivalent one.", "The vibrations are calculated without spin–orbit coupling, which can shift them with such heavy atoms.", "The remaining notes are on the crystal's structure and ground state.", "Without spin–orbit coupling, the gap in r²SCAN of a compound of Pb, Bi or Po can be far wider than the real one, as it is in PbTe and Bi₂Te₃.", "r²SCAN can choose the wrong magnetic order, or give one to a crystal that really has none."], "caution": "Some of these results are doubtful; see the notes after them.", "structure": {"cell": {"a": 4.078, "b": 17.623, "c": 12.316}, "sites": [["Sr", "4a", 0, 0.1162, 0], ["Sr", "4a", 0, 0.1253, 0.3491], ["Bi", "4a", 0, 0.1978, 0.6526], ["Mn", "4a", 0, 0.4538, 0.2583], ["S", "4a", 0, 0.0152, 0.6784], ["S", "4a", 0, 0.2942, 1.0001], ["S", "4a", 0, 0.3278, 0.3187], ["S", "4a", 0, 0.3436, 0.6739], ["S", "4a", 0, 0.4948, 0.9222]], "relaxed_in": "r²SCAN", "starting_structure": "a calculated one from the Alexandria database"}, "values": {"has_imaginary_modes": null, "highest_frequency_cm-1": 369, "optical_frequencies_at_gamma_cm-1": [39, 45, 47, 54, 56, 58, 70, 70, 79, 79, 80, 88, 91, 92, 93, 94, 99, 100, 105, 106, 123, 126, 136, 138, 141, 157, 159, 159, 165, 171, 173, 185, 186, 189, 190, 206, 210, 216, 218, 224, 239, 244, 260, 289, 289, 295, 296, 296, 296, 364, 367], "frequencies_at_zone_boundary_cm-1": {"q = (1, 0, 1/2) ≡ (0, 1, 1/2)": [-8, -8, 40, 40, 42, 42, 56, 56, 67, 67, 74, 74, 81, 81, 87, 87, 95, 95, 97, 97, 109, 109, 117, 117, 125, 125, 146, 146, 159, 159, 160, 160, 179, 179, 190, 190, 195, 195, 212, 212, 213, 213, 226, 226, 248, 248, 291, 291, 295, 295, 298, 298, 365, 365], "q = (0, 0, 1/2)": [25, 25, 30, 30, 47, 47, 58, 58, 60, 60, 70, 70, 81, 81, 88, 88, 95, 95, 96, 96, 106, 106, 113, 113, 131, 131, 137, 137, 157, 157, 159, 159, 176, 176, 190, 190, 190, 190, 213, 213, 214, 214, 224, 224, 255, 255, 289, 289, 295, 295, 297, 297, 365, 365], "q = (1, 0, 0) ≡ (0, 1, 0)": [26, 29, 33, 36, 41, 44, 47, 50, 58, 66, 70, 72, 76, 88, 89, 91, 92, 98, 98, 103, 107, 110, 114, 121, 123, 128, 141, 148, 158, 158, 159, 161, 175, 185, 188, 190, 190, 194, 210, 212, 213, 216, 224, 234, 243, 250, 291, 291, 295, 295, 297, 300, 364, 367], "q = (1/2, 1/2, 0)": [50, 52, 56, 61, 68, 69, 72, 74, 82, 88, 91, 91, 93, 96, 96, 98, 101, 101, 120, 120, 124, 125, 127, 128, 141, 145, 146, 148, 153, 155, 161, 164, 182, 183, 187, 197, 200, 201, 214, 217, 224, 225, 228, 233, 245, 262, 279, 282, 284, 286, 293, 304, 363, 369], "q = (1/2, 1/2, 1/2)": [52, 52, 60, 60, 68, 68, 72, 72, 84, 84, 90, 90, 96, 96, 98, 98, 101, 101, 121, 121, 123, 123, 128, 128, 144, 144, 147, 147, 153, 153, 162, 162, 181, 181, 192, 192, 203, 203, 214, 214, 225, 225, 231, 231, 254, 254, 281, 281, 285, 285, 298, 298, 366, 366]}, "dispersion_cm-1": {"(ζ, 0, 0)": {"ζ = 0": [0, 0, 0, 39, 45, 47, 54, 56, 59, 70, 70, 79, 79, 80, 88, 91, 92, 93, 94, 99, 100, 105, 105, 123, 126, 136, 138, 141, 157, 159, 159, 165, 171, 173, 185, 186, 189, 190, 206, 210, 216, 218, 224, 239, 244, 260, 289, 289, 295, 296, 296, 296, 364, 367], "ζ = 1/2*": [51, 52, 58, 61, 68, 69, 69, 74, 83, 88, 88, 90, 94, 96, 97, 98, 101, 102, 120, 122, 124, 127, 127, 128, 143, 143, 145, 150, 153, 154, 162, 162, 182, 184, 187, 196, 200, 201, 214, 216, 224, 225, 228, 234, 245, 262, 280, 280, 285, 286, 293, 304, 363, 369], "ζ = 5/6*": [-25, 30, 34, 45, 50, 52, 54, 63, 70, 75, 82, 84, 86, 89, 91, 93, 100, 103, 107, 108, 112, 113, 120, 122, 126, 131, 140, 143, 157, 158, 166, 169, 173, 180, 186, 190, 200, 201, 210, 214, 217, 220, 224, 236, 239, 244, 279, 283, 292, 295, 301, 304, 364, 366], "ζ = 1": [26, 29, 33, 36, 41, 44, 47, 50, 58, 66, 70, 72, 76, 88, 89, 91, 92, 98, 98, 103, 107, 110, 114, 121, 123, 128, 141, 148, 158, 158, 159, 161, 175, 185, 188, 190, 190, 194, 210, 212, 213, 216, 224, 234, 243, 250, 291, 291, 295, 295, 297, 300, 364, 367]}, "(0, ζ, 0)": {"ζ = 0": [0, 0, 0, 39, 45, 47, 54, 56, 59, 70, 70, 79, 79, 80, 88, 91, 92, 93, 94, 99, 100, 105, 105, 123, 126, 136, 138, 141, 157, 159, 159, 165, 171, 173, 185, 186, 189, 190, 206, 210, 216, 218, 224, 239, 244, 260, 289, 289, 295, 296, 296, 296, 364, 367], "ζ = 1/12*": [-3, 4, 7, 39, 45, 47, 54, 56, 59, 69, 70, 77, 79, 81, 88, 91, 92, 93, 94, 99, 100, 104, 107, 123, 126, 135, 138, 141, 157, 159, 159, 165, 171, 173, 185, 186, 189, 190, 206, 210, 216, 218, 224, 239, 244, 260, 289, 289, 295, 296, 296, 297, 364, 367], "ζ = 1/2*": [17, 22, 25, 40, 40, 47, 52, 55, 60, 66, 70, 73, 74, 88, 89, 91, 93, 93, 98, 99, 101, 107, 111, 124, 125, 132, 137, 148, 157, 159, 159, 164, 172, 180, 186, 188, 189, 190, 208, 210, 214, 216, 225, 236, 243, 255, 289, 290, 295, 295, 296, 300, 364, 367], "ζ = 1": [26, 29, 33, 36, 41, 44, 47, 50, 58, 66, 70, 72, 76, 88, 89, 91, 92, 98, 98, 103, 107, 110, 114, 121, 123, 128, 141, 148, 158, 158, 159, 161, 175, 185, 188, 190, 190, 194, 210, 212, 213, 216, 224, 234, 243, 250, 291, 291, 295, 295, 297, 300, 364, 367]}, "(0, 0, ζ)": {"ζ = 0": [0, 0, 0, 39, 45, 47, 54, 56, 59, 70, 70, 79, 79, 80, 88, 91, 92, 93, 94, 99, 100, 105, 105, 123, 126, 136, 138, 141, 157, 159, 159, 165, 171, 173, 185, 186, 189, 190, 206, 210, 216, 218, 224, 239, 244, 260, 289, 289, 295, 296, 296, 296, 364, 367], "ζ = 1/4*": [12, 17, 25, 37, 38, 49, 55, 61, 62, 65, 69, 74, 78, 83, 86, 92, 93, 93, 96, 97, 105, 105, 106, 121, 126, 134, 137, 140, 157, 158, 159, 160, 174, 175, 187, 188, 189, 190, 208, 211, 215, 219, 221, 232, 250, 259, 288, 289, 295, 295, 297, 297, 364, 367], "ζ = 1/2": [25, 25, 30, 30, 47, 47, 58, 58, 60, 60, 70, 70, 81, 81, 88, 88, 95, 95, 96, 96, 106, 106, 113, 113, 131, 131, 137, 137, 157, 157, 159, 159, 176, 176, 190, 190, 190, 190, 213, 213, 214, 214, 224, 224, 255, 255, 289, 289, 295, 295, 297, 297, 365, 365]}}, "density_of_states": {"bin_width_cm-1": 20, "percent_of_modes": [1, 2, 7, 8, 12, 9, 9, 7, 6, 7, 7, 6, 3, 2, 7, 2, 0, 0, 4], "percent_imaginary": 0.4}, "mean_frequency_cm-1": null, "zero_point_energy_meV_per_atom": null, "vibrational_entropy_J_per_K_mol_atoms": null, "isochoric_heat_capacity_J_per_K_mol_atoms": null}, "ground_state": {"method": "r²SCAN", "program": "our DFT code", "energy_above_hull_meV_per_atom": 50, "magnetic_order": "antiferromagnetic"}, "notes_on_the_results": {"notes": ["The force constants are from frozen waves at 8 distinct wavevectors, on a superlattice that is at least 8 Å across. The softest waves were calculated again with more k-points. One more wave was calculated, where the interpolation was imaginary.", "With so small a gap the electrons are smeared by 0.15 eV, as a metal's are, which can put some of them across it.", "The band gap in r²SCAN is too small for Born charges, so the LO–TO splitting is left out near Γ, and the top of each band of modes may be too low. So may the highest frequency, and any gap between the bands may be too wide or not be real.", "It isn't settled whether any mode is imaginary. The lowest calculated mode is 24i cm⁻¹ at q = (1/5, 1, 0). That mode's stiffness is within the calculation's noise of zero. It has 53% of its kinetic energy on S, 31% on Sr and 10% on Mn. S moves furthest.", "The sums over the modes don't count as values, since they need every mode to be real, which is in doubt. With every imaginary mode, which is 0.4% of all, taken as a real one of the same size, the sums over the zone give a mean frequency of 159 cm⁻¹, a zero-point energy of 29.6 meV per atom, and at 298 K an entropy of 36.5 and a heat capacity of 23.5 J/(K·mol of atoms). The lowest gap in the spectrum runs from 262 to 270 cm⁻¹.", "The forces are those of its calculated antiferromagnetic order at 0 K.", "The dispersion's lines are in the reciprocal axes of the conventional cell, and run from Γ up to the wave that doubles the primitive cell. A point with * is interpolated, which is least sure for the lowest branches, and can make a real mode imaginary. On a superlattice under 10 Å across, a low mode with * can be off by half or more, as one was in our test of HfVGe. A mode with * that lies below the lowest calculated one may be the interpolation's own error. The moments make some equivalent directions unlike. Each line is only one of those, and its indices don't say which. Here the interpolation may well make the lowest modes too soft. Without the LO–TO splitting, its longitudinal modes may be too low at ζ = 0, and any interpolated point is less sure.", "The remaining notes are on the crystal's structure and ground state.", "Against the structure on which the magnetic orders were first compared, the lowest one's relaxation shifts atoms by up to 0.09 Å.", "The ground state's band edges weren't searched for again with spin–orbit coupling, so its gap with that may be too wide."]}, "run_times": {"this_property": ["Our DFT code, r²SCAN single point, 327 runs (spin-polarised): from 32 s (36 atoms, 48 k-points) to 7.7 min (72 atoms, 48 k-points) on 16 vCPUs, summing to 13 h.", "Our DFT code, r²SCAN single point, 27 runs (180 atoms, 12 k-points, spin-polarised): 3.3 to 7.9 min each on 32 vCPUs, summing to 2.4 h.", "phonopy, phonon spectrum and thermal properties from given force constants (18 atoms): 3 s on 4 vCPUs (AMD EPYC).", "phonopy, phonon density of states from given force constants (18 atoms): 2 s on 4 vCPUs (AMD EPYC).", "phonopy, phonon dispersion from given force constants (18 atoms): 2 s on 4 vCPUs (AMD EPYC).", "Together these used 292 vCPU-hours."]}}